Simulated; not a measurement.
{"material": "amorphous Al₀.₅Ga₀.₅O₁.₂₉N₀.₁₄ on Si", "family": "amorphous insulators on silicon, germanium and other cubic channels", "design": {"channel": "Si", "host": "Ga", "guest": "Al", "share": 0.5, "nitrogen": 0.1}, "what": "one cell of amorphous Al₀.₅Ga₀.₅O₁.₂₉N₀.₁₄", "formula": "Al26Ga26N8O66", "method": "Quenched from the melt with the learned potential PET-MAD, which also gave the vibrations, and relaxed with its cell in r²SCAN (our DFT code). The gap with vibrations is from one snapshot, so its difference from the gap at rest is noisy. A gap is at Γ. It passes over one filled level for every 20 anions, and up to as many empty ones that are spread over fewer than ten atoms. The optical permittivity is from r²SCAN in VASP.", "check_against_measurements": {"summary": "This method failed its check, against internal photoemission from one group on 12 channels and photoemission from seven groups on silicon. Between channels, a change in the insulator's conduction edge over the channel's valence edge was 0.68 eV off (root mean square), where 0.5 was allowed and predicting no change gives 0.70. A change of insulator was 0.69 eV off for electrons, against 0.64, and 0.87 for holes, against 0.92. Without silica, both were about twice as far off as predicting no change. Against internal photoemission, the conduction edges of insulators other than silica lay 0.5 eV too low on silicon, on average, and 0.5 eV too high on germanium. Barriers for holes were 0.7 eV too high on average, and Al₂O₃'s and HfO₂'s on silicon 0.9 to 2.3 eV too high. Nine of the alloy channels weren't compared, SiGe among them. The channel's gap, which the barrier for electrons subtracts, is unchecked, as are the density, the permittivity and the bonds.", "properties": {}}, "caveats": ["By our own rule, a cell is partly crystallised if its cations' strongest Bragg peak is over half a perfect crystal's. Glassy ones have 0.15 to 0.4 of it, and some lie between.", "The hybrid's gaps of these glasses can miss those of real films by about 2 eV either way. Silica's is 9.9 eV against a measured 8.9 (Afanas'ev and Stesmans, 2000)."], "quench_ps": 14.7, "partly_crystallised": false, "density_g_cm3": 3.886, "optical_permittivity_zz": 3.101, "gap_ev": {"r2scan": 3.038, "hse06": 4.079, "dielectric_dependent_pbe0": 5.493, "dielectric_dependent_pbe0_with_vibrations": 5.266}, "cations": {"Al": {"anions_around": 4.423, "median_bond_angstrom": 1.807}, "Ga": {"anions_around": 4.192, "median_bond_angstrom": 1.885}}, "largest_force_left_ev_angstrom": 0.038, "structure_from_learned_potential": {"lattice_angstrom": [[11.654, 0.0, 0.0], [0.0, 11.654, 0.0], [0.0, 0.0, 11.654]], "sites_fractional": [["Al", 0.8486, 0.0028, 0.4793], ["Ga", 0.1421, 0.7517, 0.8213], ["O", 0.1044, 0.0753, 0.316], ["O", 0.298, 0.9189, 0.5409], ["Ga", 0.2258, 0.74, 0.3026], ["Al", 0.1734, 0.9687, 0.4059], ["O", 0.1189, 0.8632, 0.6993], ["Al", 0.6943, 0.1996, 0.8575], ["Ga", 0.2002, 0.2586, 0.7893], ["O", 0.6287, 0.7163, 0.3549], ["O", 0.9347, 0.879, 0.4917], ["N", 0.5138, 0.8492, 0.5567], ["Ga", 0.4861, 0.7103, 0.2769], ["O", 0.1146, 0.4941, 0.0628], ["Al", 0.7912, 0.4459, 0.9367], ["O", 0.4106, 0.9941, 0.0391], ["Al", 0.2528, 0.5468, 0.6976], ["O", 0.1653, 0.5929, 0.3068], ["Al", 0.6492, 0.6965, 0.9051], ["O", 0.6687, 0.7224, 0.0715], ["O", 0.7661, 0.3077, 0.2607], ["O", 0.1261, 0.2321, 0.1685], ["Ga", 0.7691, 0.2222, 0.3886], ["O", 0.5017, 0.5925, 0.173], ["N", 0.5286, 0.8062, 0.9216], ["O", 0.1095, 0.8302, 0.3691], ["O", 0.3339, 0.3834, 0.1332], ["Ga", 0.5578, 0.0771, 0.0476], ["Al", 0.3553, 0.3332, 0.3799], ["Ga", 0.3975, 0.843, 0.6645], ["O", 0.6538, 0.9614, 0.1105], ["Ga", 0.6789, 0.284, 0.1291], ["O", 0.2126, 0.3826, 0.6863], ["O", 0.837, 0.3218, 0.4972], ["O", 0.8406, 0.5227, 0.6419], ["Al", 0.36, 0.6514, 0.5198], ["Al", 0.0765, 0.08, 0.1658], ["O", 0.9896, 0.4657, 0.2574], ["O", 0.2421, 0.8094, 0.9325], ["Al", 0.0547, 0.1514, 0.5977], ["O", 0.9175, 0.09, 0.5867], ["N", 0.3664, 0.7368, 0.3867], ["Al", 0.9225, 0.6104, 0.5415], ["Ga", 0.3855, 0.8754, 0.91], ["Al", 0.6465, 0.5722, 0.1074], ["O", 0.6136, 0.2151, 0.4345], ["O", 0.0642, 0.2487, 0.4747], ["Al", 0.1538, 0.5009, 0.4248], ["O", 0.74, 0.3454, 0.8373], ["Al", 0.7826, 0.6651, 0.7046], ["O", 0.8163, 0.3732, 0.0643], ["Ga", 0.8095, 0.9392, 0.149], ["O", 0.1507, 0.1253, 0.72], ["O", 0.5556, 0.1232, 0.8849], ["N", 0.1491, 0.5936, 0.8016], ["O", 0.0244, 0.7967, 0.9244], ["Ga", 0.7432, 0.4323, 0.5626], ["O", 0.0225, 0.495, 0.5046], ["Ga", 0.3281, 0.9236, 0.1622], ["O", 0.3262, 0.7012, 0.6627], ["Al", 0.4024, 0.8948, 0.4282], ["O", 0.993, 0.2912, 0.6751], ["O", 0.7459, 0.7072, 0.5647], ["O", 0.7262, 0.9891, 0.5677], ["Al", 0.5716, 0.8358, 0.0718], ["Al", 0.4588, 0.4456, 0.1777], ["O", 0.5894, 0.4122, 0.1104], ["Ga", 0.1261, 0.813, 0.0597], ["Al", 0.9789, 0.3545, 0.5388], ["O", 0.8389, 0.9354, 0.9881], ["O", 0.8219, 0.0829, 0.3598], ["Ga", 0.8639, 0.0962, 0.9897], ["O", 0.0366, 0.7162, 0.1575], ["O", 0.8938, 0.6615, 0.3979], ["O", 0.3036, 0.9547, 0.3204], ["O", 0.129, 0.0329, 0.5363], ["N", 0.5999, 0.3896, 0.6138], ["O", 0.4111, 0.3486, 0.5179], ["O", 0.6908, 0.4982, 0.4254], ["O", 0.9453, 0.7062, 0.6546], ["O", 0.7113, 0.1718, 0.0163], ["O", 0.4755, 0.8404, 0.1897], ["Ga", 0.088, 0.489, 0.9018], ["Ga", 0.504, 0.1405, 0.3272], ["O", 0.3626, 0.23, 0.7704], ["Ga", 0.8524, 0.4301, 0.2061], ["Ga", 0.1429, 0.2294, 0.334], ["Ga", 0.8998, 0.3009, 0.8005], ["O", 0.2463, 0.5511, 0.5339], ["O", 0.6368, 0.6262, 0.7585], ["O", 0.2111, 0.3723, 0.3663], ["Ga", 0.5977, 0.2294, 0.5975], ["Ga", 0.4451, 0.0917, 0.7714], ["O", 0.8579, 0.8617, 0.2674], ["O", 0.8894, 0.9173, 0.7454], ["O", 0.7588, 0.5605, 0.2128], ["O", 0.6994, 0.1701, 0.7047], ["O", 0.5575, 0.1747, 0.1797], ["O", 0.5173, 0.0007, 0.3991], ["O", 0.4671, 0.4223, 0.3292], ["O", 0.5051, 0.1002, 0.6202], ["O", 0.9345, 0.4416, 0.875], ["Al", 0.0684, 0.5733, 0.1863], ["Al", 0.2119, 0.9829, 0.6612], ["O", 0.9277, 0.0765, 0.1305], ["N", 0.349, 0.9604, 0.7671], ["Ga", 0.5373, 0.5324, 0.6864], ["N", 0.8631, 0.1485, 0.8434], ["Al", 0.5804, 0.9892, 0.5402], ["O", 0.7913, 0.7335, 0.844], ["Al", 0.9575, 0.7995, 0.3555], ["Al", 0.5394, 0.4526, 0.4652], ["Ga", 0.5997, 0.7205, 0.5178], ["Al", 0.7479, 0.6219, 0.3505], ["N", 0.5019, 0.5897, 0.5357], ["O", 0.1575, 0.9702, 0.1044], ["O", 0.2583, 0.7783, 0.1548], ["O", 0.691, 0.5515, 0.9605], ["O", 0.3959, 0.4879, 0.7401], ["Al", 0.8883, 0.8424, 0.8814], ["O", 0.1542, 0.3297, 0.922], ["Ga", 0.3674, 0.3492, 0.6654], ["O", 0.3552, 0.1929, 0.3375], ["Ga", 0.8194, 0.059, 0.7063], ["Al", 0.978, 0.8516, 0.6377], ["Ga", 0.1934, 0.3519, 0.0814]]}, "structure_after_r2scan": {"lattice_angstrom": [[11.672, -0.087, -0.174], [-0.087, 11.806, -0.089], [-0.174, -0.089, 11.423]], "sites_fractional": [["Al", 0.8435, 0.0011, 0.4763], ["Ga", 0.1432, 0.7471, 0.8147], ["O", 0.1114, 0.0717, 0.3171], ["O", 0.2939, 0.9234, 0.5334], ["Ga", 0.2223, 0.7409, 0.3008], ["Al", 0.1781, 0.9653, 0.4097], ["O", 0.1209, 0.8616, 0.6973], ["Al", 0.6959, 0.1997, 0.8603], ["Ga", 0.2013, 0.2599, 0.7854], ["O", 0.6223, 0.7156, 0.3559], ["O", 0.9308, 0.8819, 0.4938], ["N", 0.5107, 0.8544, 0.5579], ["Ga", 0.4816, 0.7081, 0.2715], ["O", 0.118, 0.4888, 0.0645], ["Al", 0.7938, 0.449, 0.9399], ["O", 0.4113, 0.9936, 0.0379], ["Al", 0.2505, 0.541, 0.6939], ["O", 0.168, 0.5932, 0.3049], ["Al", 0.6523, 0.6995, 0.9043], ["O", 0.6702, 0.7254, 0.073], ["O", 0.7672, 0.3111, 0.2679], ["O", 0.1272, 0.226, 0.1653], ["Ga", 0.7681, 0.2198, 0.392], ["O", 0.5022, 0.5918, 0.1642], ["N", 0.531, 0.8076, 0.9166], ["O", 0.1078, 0.8285, 0.37], ["O", 0.3336, 0.3782, 0.1405], ["Ga", 0.5589, 0.0771, 0.0495], ["Al", 0.3556, 0.3371, 0.3642], ["Ga", 0.3933, 0.8454, 0.6623], ["O", 0.6547, 0.9637, 0.1134], ["Ga", 0.6812, 0.2882, 0.1301], ["O", 0.212, 0.3797, 0.6793], ["O", 0.8381, 0.3208, 0.5048], ["O", 0.8422, 0.5282, 0.646], ["Al", 0.3562, 0.649, 0.517], ["Al", 0.0815, 0.0752, 0.1644], ["O", 0.9936, 0.4686, 0.2637], ["O", 0.2457, 0.8071, 0.9274], ["Al", 0.0535, 0.1468, 0.5985], ["O", 0.9132, 0.0936, 0.5841], ["N", 0.3658, 0.7364, 0.3842], ["Al", 0.9356, 0.6039, 0.5497], ["Ga", 0.388, 0.8753, 0.9077], ["Al", 0.6507, 0.5771, 0.1098], ["O", 0.614, 0.2136, 0.4363], ["O", 0.0656, 0.2452, 0.4772], ["Al", 0.1474, 0.4959, 0.4166], ["O", 0.7415, 0.3437, 0.8416], ["Al", 0.7819, 0.6681, 0.7], ["O", 0.8173, 0.3818, 0.072], ["Ga", 0.8107, 0.9437, 0.1554], ["O", 0.1511, 0.1231, 0.7234], ["O", 0.556, 0.1253, 0.8862], ["N", 0.1479, 0.5899, 0.797], ["O", 0.0259, 0.796, 0.9172], ["Ga", 0.7448, 0.4304, 0.5688], ["O", 0.0252, 0.4881, 0.5097], ["Ga", 0.3278, 0.9202, 0.1572], ["O", 0.3236, 0.7046, 0.6597], ["Al", 0.4021, 0.8945, 0.4244], ["O", 0.9973, 0.2877, 0.6837], ["O", 0.7394, 0.7048, 0.556], ["O", 0.7245, 0.9878, 0.5677], ["Al", 0.5743, 0.8367, 0.0717], ["Al", 0.4626, 0.446, 0.1702], ["O", 0.5917, 0.4129, 0.1054], ["Ga", 0.1254, 0.8091, 0.0543], ["Al", 0.9833, 0.3491, 0.5452], ["O", 0.8396, 0.9359, 0.9904], ["O", 0.8126, 0.0802, 0.3552], ["Ga", 0.8643, 0.0948, 0.9944], ["O", 0.0369, 0.709, 0.1458], ["O", 0.9002, 0.6606, 0.4074], ["O", 0.3024, 0.9511, 0.3156], ["O", 0.1222, 0.028, 0.538], ["N", 0.5994, 0.3913, 0.6163], ["O", 0.4094, 0.3529, 0.5099], ["O", 0.6903, 0.4984, 0.4322], ["O", 0.9445, 0.7107, 0.6571], ["O", 0.7167, 0.1724, 0.0215], ["O", 0.4745, 0.8373, 0.1853], ["Ga", 0.091, 0.4874, 0.9005], ["Ga", 0.5011, 0.1413, 0.3267], ["O", 0.3632, 0.2325, 0.7655], ["Ga", 0.849, 0.4384, 0.2203], ["Ga", 0.1455, 0.2247, 0.3359], ["Ga", 0.9021, 0.299, 0.808], ["O", 0.2433, 0.549, 0.5299], ["O", 0.638, 0.6283, 0.7555], ["O", 0.2089, 0.3701, 0.3605], ["Ga", 0.5953, 0.2327, 0.5996], ["Ga", 0.442, 0.0948, 0.7699], ["O", 0.8568, 0.856, 0.2688], ["O", 0.8924, 0.9224, 0.7462], ["O", 0.7574, 0.5663, 0.226], ["O", 0.6996, 0.1708, 0.7045], ["O", 0.5578, 0.1776, 0.18], ["O", 0.5146, 0.0022, 0.3963], ["O", 0.472, 0.4239, 0.3239], ["O", 0.503, 0.103, 0.6186], ["O", 0.9364, 0.4408, 0.8795], ["Al", 0.0685, 0.5715, 0.1832], ["Al", 0.2102, 0.9833, 0.6638], ["O", 0.9303, 0.0737, 0.1382], ["N", 0.3481, 0.9631, 0.7657], ["Ga", 0.5352, 0.5323, 0.6868], ["N", 0.863, 0.1491, 0.8474], ["Al", 0.5783, 0.9928, 0.5408], ["O", 0.7907, 0.7396, 0.8412], ["Al", 0.9558, 0.7983, 0.3624], ["Al", 0.5392, 0.4548, 0.465], ["Ga", 0.59, 0.7242, 0.5197], ["Al", 0.7451, 0.6285, 0.3707], ["N", 0.4981, 0.5902, 0.5351], ["O", 0.1569, 0.9662, 0.099], ["O", 0.2563, 0.7762, 0.1513], ["O", 0.6976, 0.5563, 0.9615], ["O", 0.3943, 0.4879, 0.7382], ["Al", 0.8898, 0.846, 0.8815], ["O", 0.1557, 0.3308, 0.9188], ["Ga", 0.3668, 0.3497, 0.659], ["O", 0.3538, 0.194, 0.3337], ["Ga", 0.819, 0.0606, 0.706], ["Al", 0.9776, 0.8544, 0.6399], ["Ga", 0.1918, 0.3475, 0.0829]]}, "run_times": ["r²SCAN and HSE06 on the channel's crystal in our DFT code (8 atoms): 26 s on 16 vCPUs (Intel Xeon).", "melt, quench and vibrations of the glass with PET-MAD, 6 runs (126 atoms): 3,796 to 3,954 s each on 4 vCPUs (AMD EPYC).", "r²SCAN relaxation of the glass in our DFT code, 6 runs (126 atoms): 141 to 302 s each on 16 vCPUs (AMD EPYC).", "levels of the glass in our DFT code, once with HSE06 and twice with dielectric-dependent PBE0, 6 runs (126 atoms): 407 to 602 s each on 16 vCPUs (AMD EPYC).", "melt and quench of the insulator on the channel with PET-MAD, 10 runs (244 atoms): 1,131 to 1,887 s each on 16 vCPUs (AMD EPYC, Intel Xeon).", "r²SCAN relaxation of the stack in our DFT code, 10 runs (244 atoms): 132 to 351 s each on 16 vCPUs (AMD EPYC, Intel Xeon)."]}